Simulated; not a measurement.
{"series": "The ions of Co(CO)4X, in the gas", "what_changes": "the ligand X", "about": "These values are gathered from the members' own records, and the series may have further members that aren't given here. A pair of members is compared in the methods that have both. The methods disagree on it if two put it in opposite orders, each by more than any stated margin, and it's otherwise too close to tell if one is within that margin. Signs are counted likewise. A percentage is null where the mean size is within the margin. Agreement between methods doesn't show that they're right.", "quantities": [{"quantity": "the vertical ionisation energy, in eV", "methods_and_checks": ["Single points in PySCF, in a triple-zeta basis with diffuse functions (quadruple zeta for CCSD(T)), on ωB97X-D3(BJ) structures, with a shared spin–orbit shift and, unless the value is vertical, zero-point energy. A member may never have been made. The check that follows covers only the members that are marked as within it. On 24 measured vertical ionisation energies of transition metals' compounds (d⁰ and d¹⁰ halides and oxides, metallocenes and two carbonyls), ωB97M-V is off by a mean of 0.22 eV (2.3%), which passes the limit of 5% that was set beforehand, as do its trends."], "members": [{"member": "CoH(CO)4 (X = H)", "note": "The double hybrid lies 1.04 eV outside the other functionals' range for this value. Either side may be wrong, as where one determinant describes a species badly.", "ωB97M-V": 8.53, "PBE0-D3(BJ)": 8.71, "r²SCAN-D4": 9.06, "B2GP-PLYP-D3(BJ)": 10.1}, {"member": "CoMe(CO)4 (X = Me)", "note": "The double hybrid lies 0.92 eV outside the other functionals' range for this value. Either side may be wrong, as where one determinant describes a species badly. In the reference determinant of B2GP-PLYP-D3(BJ), CoMe(CO)4⁺ at the neutral's structure is a mixture of spins (⟨S²⟩ is 0.94, against 0.75 for a pure doublet), which makes B2GP-PLYP-D3(BJ) less sure.", "ωB97M-V": 8.25, "PBE0-D3(BJ)": 8.4, "r²SCAN-D4": 8.73, "B2GP-PLYP-D3(BJ)": 9.65}, {"member": "CoEt(CO)4 (X = Et)", "note": "The double hybrid lies 1.06 eV outside the other functionals' range for this value. Either side may be wrong, as where one determinant describes a species badly. In the reference determinant of B2GP-PLYP-D3(BJ), CoEt(CO)4⁺ at the neutral's structure is a mixture of spins (⟨S²⟩ is 1.07, against 0.75 for a pure doublet), which makes B2GP-PLYP-D3(BJ) less sure.", "ωB97M-V": 8.14, "PBE0-D3(BJ)": 8.27, "r²SCAN-D4": 8.59, "B2GP-PLYP-D3(BJ)": 9.65}, {"member": "Co(CF3)(CO)4 (X = CF3, trifluoromethyl)", "note": "The double hybrid lies 0.83 eV outside the other functionals' range for this value. Either side may be wrong, as where one determinant describes a species badly.", "ωB97M-V": 8.81, "PBE0-D3(BJ)": 8.94, "r²SCAN-D4": 9.23, "B2GP-PLYP-D3(BJ)": 10.06}, {"member": "Co(SiH3)(CO)4 (X = SiH3, silyl)", "note": "The double hybrid lies 1.35 eV outside the other functionals' range for this value. Either side may be wrong, as where one determinant describes a species badly. In the reference determinant of B2GP-PLYP-D3(BJ), Co(SiH3)(CO)4⁺ at the neutral's structure is a mixture of spins (⟨S²⟩ is 0.93, against 0.75 for a pure doublet), which makes B2GP-PLYP-D3(BJ) less sure.", "ωB97M-V": 8.54, "PBE0-D3(BJ)": 8.69, "r²SCAN-D4": 9.02, "B2GP-PLYP-D3(BJ)": 10.37}, {"member": "Co(SiCl3)(CO)4 (X = SiCl3, trichlorosilyl)", "note": "The double hybrid lies 1.19 eV outside the other functionals' range for this value. Either side may be wrong, as where one determinant describes a species badly.", "ωB97M-V": 8.84, "PBE0-D3(BJ)": 8.96, "r²SCAN-D4": 9.24, "B2GP-PLYP-D3(BJ)": 10.43}], "agreement": {"margin": 0.05, "all methods": {"on_each_member's_sign": {"agree": 6, "disagree": 0}, "on_each_pair's_order": {"agree": 10, "disagree": 1, "too_close_to_tell": 4}}, "PBE0-D3(BJ) against ωB97M-V": {"on_each_member's_sign": {"agree": 6, "disagree": 0}, "on_each_pair's_order": {"agree": 13, "disagree": 0, "too_close_to_tell": 2}, "mean_difference": 0.143, "mean_absolute_difference_as_percent_of_the_mean_size": 1.7, "mean_absolute_difference_in_changes_between_members_as_percent_of_their_mean_size": 7.3}, "r²SCAN-D4 against ωB97M-V": {"on_each_member's_sign": {"agree": 6, "disagree": 0}, "on_each_pair's_order": {"agree": 13, "disagree": 0, "too_close_to_tell": 2}, "mean_difference": 0.46, "mean_absolute_difference_as_percent_of_the_mean_size": 5.4, "mean_absolute_difference_in_changes_between_members_as_percent_of_their_mean_size": 16.6}, "B2GP-PLYP-D3(BJ) against ωB97M-V": {"on_each_member's_sign": {"agree": 6, "disagree": 0}, "on_each_pair's_order": {"agree": 10, "disagree": 1, "too_close_to_tell": 4}, "mean_difference": 1.53, "mean_absolute_difference_as_percent_of_the_mean_size": 17.9, "mean_absolute_difference_in_changes_between_members_as_percent_of_their_mean_size": 68.0}}}, {"quantity": "the adiabatic ionisation energy, in eV", "methods_and_checks": ["Single points in PySCF, in a triple-zeta basis with diffuse functions (quadruple zeta for CCSD(T)), on ωB97X-D3(BJ) structures, with a shared spin–orbit shift and, unless the value is vertical, zero-point energy. A member may never have been made. Each ion has the lowest form that any start reached. Other isomers weren't searched for, and may lie lower. The check that follows covers only the members that are marked as within it. On 23 measured adiabatic ionisation energies of transition metals' compounds (small oxides, carbonyls, Cp compounds and three monofluorides), ωB97M-V is off by a mean of 0.22 eV (2.9%), which passes the limit of 5% that was set beforehand, as do its trends."], "members": [{"member": "CoH(CO)4 (X = H)", "note": "ωB97M-V lies 0.32 eV outside the other functionals' range for this value, so the main value is unsure. In smaller compounds of transition metals where it did so, CCSD(T) usually lay towards the others. The double hybrid lies 1.14 eV outside the other functionals' range for this value. Either side may be wrong, as where one determinant describes a species badly.", "ωB97M-V": 7.66, "PBE0-D3(BJ)": 7.99, "r²SCAN-D4": 8.55, "B2GP-PLYP-D3(BJ)": 9.7}, {"member": "CoMe(CO)4 (X = Me)", "note": "The double hybrid lies 0.98 eV outside the other functionals' range for this value. Either side may be wrong, as where one determinant describes a species badly. In the reference determinant of B2GP-PLYP-D3(BJ), CoMe(CO)4⁺ is a mixture of spins (⟨S²⟩ is 0.94, against 0.75 for a pure doublet), which makes B2GP-PLYP-D3(BJ) less sure.", "ωB97M-V": 7.34, "PBE0-D3(BJ)": 7.63, "r²SCAN-D4": 8.17, "B2GP-PLYP-D3(BJ)": 9.15}, {"member": "CoEt(CO)4 (X = Et)", "note": "The double hybrid lies 1.12 eV outside the other functionals' range for this value. Either side may be wrong, as where one determinant describes a species badly. In the reference determinant of B2GP-PLYP-D3(BJ), CoEt(CO)4⁺ is a mixture of spins (⟨S²⟩ is 1.17, against 0.75 for a pure doublet), which makes B2GP-PLYP-D3(BJ) less sure.", "ωB97M-V": 7.23, "PBE0-D3(BJ)": 7.5, "r²SCAN-D4": 8.02, "B2GP-PLYP-D3(BJ)": 9.14}, {"member": "Co(CF3)(CO)4 (X = CF3, trifluoromethyl)", "note": "The double hybrid lies 0.90 eV outside the other functionals' range for this value. Either side may be wrong, as where one determinant describes a species badly.", "ωB97M-V": 7.91, "PBE0-D3(BJ)": 8.17, "r²SCAN-D4": 8.69, "B2GP-PLYP-D3(BJ)": 9.59}, {"member": "Co(SiH3)(CO)4 (X = SiH3, silyl)", "note": "The double hybrid lies 1.61 eV outside the other functionals' range for this value. Either side may be wrong, as where one determinant describes a species badly. In the reference determinant of B2GP-PLYP-D3(BJ), Co(SiH3)(CO)4⁺ is a mixture of spins (⟨S²⟩ is 1.11, against 0.75 for a pure doublet), which makes B2GP-PLYP-D3(BJ) less sure.", "ωB97M-V": 7.63, "PBE0-D3(BJ)": 7.89, "r²SCAN-D4": 8.41, "B2GP-PLYP-D3(BJ)": 10.02}, {"member": "Co(SiCl3)(CO)4 (X = SiCl3, trichlorosilyl)", "note": "The double hybrid lies 1.42 eV outside the other functionals' range for this value. Either side may be wrong, as where one determinant describes a species badly. In the reference determinant of B2GP-PLYP-D3(BJ), Co(SiCl3)(CO)4⁺ is a mixture of spins (⟨S²⟩ is 1.09, against 0.75 for a pure doublet), which makes B2GP-PLYP-D3(BJ) less sure.", "ωB97M-V": 7.93, "PBE0-D3(BJ)": 8.17, "r²SCAN-D4": 8.64, "B2GP-PLYP-D3(BJ)": 10.06}], "agreement": {"margin": 0.05, "all methods": {"on_each_member's_sign": {"agree": 6, "disagree": 0}, "on_each_pair's_order": {"agree": 9, "disagree": 3, "too_close_to_tell": 3}}, "PBE0-D3(BJ) against ωB97M-V": {"on_each_member's_sign": {"agree": 6, "disagree": 0}, "on_each_pair's_order": {"agree": 13, "disagree": 0, "too_close_to_tell": 2}, "mean_difference": 0.275, "mean_absolute_difference_as_percent_of_the_mean_size": 3.6, "mean_absolute_difference_in_changes_between_members_as_percent_of_their_mean_size": 10.5}, "r²SCAN-D4 against ωB97M-V": {"on_each_member's_sign": {"agree": 6, "disagree": 0}, "on_each_pair's_order": {"agree": 13, "disagree": 0, "too_close_to_tell": 2}, "mean_difference": 0.797, "mean_absolute_difference_as_percent_of_the_mean_size": 10.5, "mean_absolute_difference_in_changes_between_members_as_percent_of_their_mean_size": 20.2}, "B2GP-PLYP-D3(BJ) against ωB97M-V": {"on_each_member's_sign": {"agree": 6, "disagree": 0}, "on_each_pair's_order": {"agree": 9, "disagree": 2, "too_close_to_tell": 4}, "mean_difference": 1.99, "mean_absolute_difference_as_percent_of_the_mean_size": 26.2, "mean_absolute_difference_in_changes_between_members_as_percent_of_their_mean_size": 88.5}}}, {"quantity": "the adiabatic electron affinity, in eV", "methods_and_checks": ["Single points in PySCF, in a triple-zeta basis with diffuse functions (quadruple zeta for CCSD(T)), on ωB97X-D3(BJ) structures, with a shared spin–orbit shift and, unless the value is vertical, zero-point energy. A member may never have been made. Each ion has the lowest form that any start reached. Other isomers weren't searched for, and may lie lower. The check that follows covers only the members that are marked as within it. On 36 measured adiabatic electron affinities of transition metals' compounds (mostly oxides and carbonyls, with only two halides), ωB97M-V is off by a mean of 0.20 eV (9.8%), which passes the limit of 12% that was set beforehand, as do its trends."], "members": [{"member": "CoH(CO)4 (X = H)", "note": "The double hybrid lies 1.03 eV outside the other functionals' range for this value. Either side may be wrong, as where one determinant describes a species badly. In the reference determinant of B2GP-PLYP-D3(BJ), CoH(CO)4⁻ is a mixture of spins (⟨S²⟩ is 1.33, against 0.75 for a pure doublet), which makes B2GP-PLYP-D3(BJ) less sure.", "ωB97M-V": 0.43, "PBE0-D3(BJ)": 0.68, "r²SCAN-D4": 0.88, "B2GP-PLYP-D3(BJ)": -0.6}, {"member": "CoMe(CO)4 (X = Me)", "note": "CoMe(CO)4⁻ has 1 stretched or broken Co–C bond (2.88 Å) and 1 new C–C contact at a bonding distance (1.55 Å). So this value isn't comparable with an intact ion's. The double hybrid lies 1.46 eV outside the other functionals' range for this value. Either side may be wrong, as where one determinant describes a species badly. In the reference determinant of B2GP-PLYP-D3(BJ), CoMe(CO)4⁻ is a mixture of spins (⟨S²⟩ is 1.38, against 0.75 for a pure doublet), which makes B2GP-PLYP-D3(BJ) less sure.", "ωB97M-V": 0.96, "PBE0-D3(BJ)": 1.32, "r²SCAN-D4": 1.4, "B2GP-PLYP-D3(BJ)": -0.5}, {"member": "CoEt(CO)4 (X = Et)", "note": "CoEt(CO)4⁻ has 1 stretched or broken Co–C bond (2.86 Å) and 1 new C–C contact at a bonding distance (1.56 Å). So this value isn't comparable with an intact ion's. The double hybrid lies 1.52 eV outside the other functionals' range for this value. Either side may be wrong, as where one determinant describes a species badly. In the reference determinant of B2GP-PLYP-D3(BJ), CoEt(CO)4⁻ is a mixture of spins (⟨S²⟩ is 1.36, against 0.75 for a pure doublet), which makes B2GP-PLYP-D3(BJ) less sure.", "ωB97M-V": 1.02, "PBE0-D3(BJ)": 1.37, "r²SCAN-D4": 1.44, "B2GP-PLYP-D3(BJ)": -0.5}, {"member": "Co(CF3)(CO)4 (X = CF3, trifluoromethyl)", "note": "The double hybrid lies 1.02 eV outside the other functionals' range for this value. Either side may be wrong, as where one determinant describes a species badly. In the reference determinant of B2GP-PLYP-D3(BJ), Co(CF3)(CO)4⁻ is a mixture of spins (⟨S²⟩ is 1.45, against 0.75 for a pure doublet), which makes B2GP-PLYP-D3(BJ) less sure.", "ωB97M-V": 1.12, "PBE0-D3(BJ)": 1.33, "r²SCAN-D4": 1.49, "B2GP-PLYP-D3(BJ)": 0.1}, {"member": "Co(SiH3)(CO)4 (X = SiH3, silyl)", "note": "The double hybrid lies 1.48 eV outside the other functionals' range for this value. Either side may be wrong, as where one determinant describes a species badly. In the reference determinant of B2GP-PLYP-D3(BJ), Co(SiH3)(CO)4⁻ is a mixture of spins (⟨S²⟩ is 1.32, against 0.75 for a pure doublet), which makes B2GP-PLYP-D3(BJ) less sure.", "ωB97M-V": 0.79, "PBE0-D3(BJ)": 1.01, "r²SCAN-D4": 1.15, "B2GP-PLYP-D3(BJ)": -0.7}, {"member": "Co(SiCl3)(CO)4 (X = SiCl3, trichlorosilyl)", "note": "The double hybrid lies 1.34 eV outside the other functionals' range for this value. Either side may be wrong, as where one determinant describes a species badly. In the reference determinant of B2GP-PLYP-D3(BJ), Co(SiCl3)(CO)4⁻ is a mixture of spins (⟨S²⟩ is 1.32, against 0.75 for a pure doublet), which makes B2GP-PLYP-D3(BJ) less sure.", "ωB97M-V": 1.46, "PBE0-D3(BJ)": 1.64, "r²SCAN-D4": 1.74, "B2GP-PLYP-D3(BJ)": 0.12}], "agreement": {"margin": 0.05, "all methods": {"on_each_member's_sign": {"agree": 2, "disagree": 4}, "on_each_pair's_order": {"agree": 10, "disagree": 1, "too_close_to_tell": 4}}, "PBE0-D3(BJ) against ωB97M-V": {"on_each_member's_sign": {"agree": 6, "disagree": 0}, "on_each_pair's_order": {"agree": 12, "disagree": 0, "too_close_to_tell": 3}, "mean_difference": 0.262, "mean_absolute_difference_as_percent_of_the_mean_size": 27.2, "mean_absolute_difference_in_changes_between_members_as_percent_of_their_mean_size": 21.8}, "r²SCAN-D4 against ωB97M-V": {"on_each_member's_sign": {"agree": 6, "disagree": 0}, "on_each_pair's_order": {"agree": 13, "disagree": 0, "too_close_to_tell": 2}, "mean_difference": 0.387, "mean_absolute_difference_as_percent_of_the_mean_size": 40.1, "mean_absolute_difference_in_changes_between_members_as_percent_of_their_mean_size": 18.4}, "B2GP-PLYP-D3(BJ) against ωB97M-V": {"on_each_member's_sign": {"agree": 2, "disagree": 4}, "on_each_pair's_order": {"agree": 12, "disagree": 1, "too_close_to_tell": 2}, "mean_difference": -1.31, "mean_absolute_difference_as_percent_of_the_mean_size": 136.0, "mean_absolute_difference_in_changes_between_members_as_percent_of_their_mean_size": 64.5}}}, {"quantity": "the peak of the total cross section for ionisation by electrons, in Å²", "methods_and_checks": ["The binary-encounter-Bethe (BEB) model, on PySCF's Hartree–Fock orbitals with its threshold moved to DFT's ionisation energy, or on G₀W₀'s levels from ωB97X-D3(BJ). Both have core potentials beyond Ne. On 1 measured peak cross section of a transition metal's compound, BEB on Hartree–Fock's levels is off by 0.30 Å² (2.0%), but that is too few to judge."], "members": [{"member": "CoH(CO)4 (X = H)", "BEB on Hartree–Fock's levels": 13.4, "BEB on G₀W₀'s levels": 15.8}, {"member": "CoMe(CO)4 (X = Me)", "BEB on Hartree–Fock's levels": 15.8, "BEB on G₀W₀'s levels": 18.8}, {"member": "CoEt(CO)4 (X = Et)", "BEB on Hartree–Fock's levels": 18.0, "BEB on G₀W₀'s levels": 21.6}, {"member": "Co(CF3)(CO)4 (X = CF3, trifluoromethyl)", "BEB on Hartree–Fock's levels": 16.9, "BEB on G₀W₀'s levels": 20.2}, {"member": "Co(SiH3)(CO)4 (X = SiH3, silyl)", "BEB on Hartree–Fock's levels": 16.7, "BEB on G₀W₀'s levels": 19.2}, {"member": "Co(SiCl3)(CO)4 (X = SiCl3, trichlorosilyl)", "BEB on Hartree–Fock's levels": 23.2, "BEB on G₀W₀'s levels": 26.9}], "agreement": {"BEB on G₀W₀'s levels against BEB on Hartree–Fock's levels": {"on_each_member's_sign": {"agree": 6, "disagree": 0}, "on_each_pair's_order": {"agree": 15, "disagree": 0}, "mean_difference": 3.08, "mean_absolute_difference_as_percent_of_the_mean_size": 17.8, "mean_absolute_difference_in_changes_between_members_as_percent_of_their_mean_size": 18.1}}}, {"quantity": "the mean static electronic polarisability, in Å³", "methods_and_checks": ["ωB97M-V without its VV10 term, in PySCF, with all electrons in x2c-TZVPPall and diffuse functions. The polarisability is the electronic part alone, from the dipole in small static fields. The check that follows covers only the members that are marked as within it. On 16 measured polarisabilities (of hydrides, halides, three metallocenes and OsO4), ωB97M-V is off by a mean of 0.31 Å³ (3.6%), which passes the limit of 6% that was set beforehand, as do its trends."], "members": [{"member": "CoH(CO)4 (X = H)", "ωB97M-V": 13.0}, {"member": "CoMe(CO)4 (X = Me)", "ωB97M-V": 15.2}, {"member": "CoEt(CO)4 (X = Et)", "ωB97M-V": 17.0}, {"member": "Co(CF3)(CO)4 (X = CF3, trifluoromethyl)", "ωB97M-V": 14.9}, {"member": "Co(SiH3)(CO)4 (X = SiH3, silyl)", "ωB97M-V": 17.2}, {"member": "Co(SiCl3)(CO)4 (X = SiCl3, trichlorosilyl)", "ωB97M-V": 22.1}]}]}